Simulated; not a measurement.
{"formula": "Fe13Si3", "space_group": "Pm-3m", "property": "phonon-limited electrical resistivity", "method": {"name": "Harmonic phonons and their coupling to each spin's electrons by linear response in PBEsol, without spin–orbit coupling, and then the Boltzmann equation with the spins held in the ground state's order, whose result our own script scales to the converged plasma energies", "program": "dft", "known_error": "It leaves out magnons and disorder of the spins, and in our tests it gave 0.24 to 0.79 times the measured resistivities of seven magnets that are ordered at 300 K, and Fe's current a polarisation of 21%, against 77% measured in a film (arXiv:2412.20531)."}, "notes": ["The mesh of phonons stands for a supercell 11 Å wide.", "The current is shared between the spins by Ziman's formula, as if only phonons scattered, and no collision flipped a spin.", "Magnons and disorder of the spins are left out. They add to the resistivity and mix the two spins' currents, the more so the nearer the ordering temperature is, which isn't calculated here.", "A magnet's phonons are interpolated plainly, with no correction from the mesh for the Fermi surface, which can put λ a fifth or more off.", "These numbers are for spins that are held in order, which can itself make directions differ. If the real crystal orders only below 300 K, or not at all, then at 300 K its current isn't polarised, and any disordered moments may scatter more than the phonons do.", "It's in PBEsol since we don't run r²SCAN's linear response on magnets.", "The remaining notes are on the crystal's structure and ground state.", "r²SCAN puts the magnetic metals Cr, Fe and Co too low in energy beside many of their compounds, so one that has been made can seem unstable, most of all where that element is among its competing phases.", "r²SCAN can give a metal moments that are too large, or that the real one lacks, and can choose the wrong order."], "caution": "Some of these results are doubtful; see the notes after them.", "structure": {"cell": {"a": 5.661}, "sites": [["Fe", "1a", 0, 0, 0], ["Fe", "1b", 0.5, 0.5, 0.5], ["Fe", "3c", 0, 0.5, 0.5], ["Fe", "8g", 0.2505, 0.2505, 0.2505], ["Si", "3d", 0.5, 0, 0]], "relaxed_in": "r²SCAN", "starting_structure": "a calculated one, made by putting other elements into a structure from the Materials Project or the Crystallography Open Database and relaxing it with the learned potential PET-OMat"}, "values": {"resistivity_300K_microohm_cm": 31, "current_weighted_mean_free_path_300K_nm": 4.4, "currents_spin_polarisation_towards_the_majority_percent": 21, "carriers_by_spin": {"majority": {"plasma_energy_eV": 2.5, "states_at_fermi_level_per_eV_per_atom": 0.53, "electron_phonon_coupling_lambda": 0.28, "transport_electron_phonon_coupling": 0.3}, "minority": {"plasma_energy_eV": 2.0, "states_at_fermi_level_per_eV_per_atom": 0.3, "electron_phonon_coupling_lambda": 0.25, "transport_electron_phonon_coupling": 0.28}}}, "ground_state": {"method": "r²SCAN", "program": "dft", "energy_above_hull_meV_per_atom": 17, "magnetic_order": "ferromagnetic"}, "notes_on_the_results": {"notes": ["The values aren't for the structure given, but for the one to which it relaxes again in PBEsol, where its volume is 6.2% smaller. The moments within its atoms' spheres are 29% below the ground state's, and its net moment is 22.74 μB per formula unit, against the ground state's 31.18.", "Any mean free path isn't scaled to the converged plasma energies, and its convergence wasn't checked. With an eighth of the points on the mesh for the Fermi surface, the resistivity differs by 2%. For any spin that carries much of the current, the full mesh's density of states is within 3% of the converged one. The phonons' own mesh wasn't refined."]}, "run_times": {"this_property": ["PBEsol single point, 2 runs (16 atoms, spin-polarised): 9 s (54 k-points) and 26 s (9×9×9 k-mesh) on 4 vCPUs (AMD EPYC).", "PBEsol relaxation (16 atoms, 256 k-points, spin-polarised, 6 steps): 12 s on 16 vCPUs (AMD EPYC).", "PBEsol DFPT electron–phonon coupling with its ground state and Boltzmann resistivity (16 atoms, 6×6×6 k-mesh, 2×2×2 q-mesh, 16×16×16 fine k- and q-mesh, spin-polarised): 22 min on 60 vCPUs (AMD EPYC).", "Together these used 22 vCPU-hours."]}}